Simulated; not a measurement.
{"formula": "CsLiSnS2", "space_group": "C2/m", "property": "effective masses", "method": {"name": "r²SCAN+rVV10 without spin–orbit coupling or phonons, as the bare bands' conductivity masses, averaged over each edge's carriers at 300 K", "program": "The DFT code and BoltzTraP2 26.3.1", "known_error": "In our tests against HSE06 with spin–orbit coupling, r²SCAN's mean masses were 8% off for the electrons of 12 semiconductors and 13% off for the holes of nine, which were mostly too light."}, "notes": ["A carrier's mass is the harmonic mean over directions.", "The distance to the next band is the least at one k-point, among the states within 0.1 eV of the edge.", "Coordinates of k are in the reciprocal axes of the conventional cell.", "The remaining notes are on the crystal's structure and ground state.", "The gap in r²SCAN+rVV10 is typically 20 to 30% too narrow, by our tests."], "caution": "The crystal's structure or ground state is in some doubt; see the notes after the results.", "structure": {"cell": {"a": 14.995, "b": 3.979, "c": 10.09, "beta": 112.19}, "sites": [["Cs", "4i", 0.1145, 0, 0.2223], ["Li", "4i", 0.2032, 0, 0.9045], ["Sn", "4i", 0.4324, 0, 0.3327], ["S", "4i", 0.1719, 0, 0.6438], ["S", "4i", 0.3736, 0, 1.0593]], "relaxed_in": "r²SCAN+rVV10", "starting_structure": "a calculated one from the Alexandria database"}, "values": {"electron_mass_mₑ": 0.46, "electron_masses_by_direction_mₑ": {"along b": 0.2, "at 11° from a": 0.9, "at 11° from the normal to the ab plane": 1.8}, "electron_density_of_states_mass_mₑ": 0.67, "effective_density_of_conduction_states_at_300_K_per_cm3": 1.4e+19, "conduction_bottom_at": "zone-boundary point k = (1, 0, 0)", "distance_to_the_next_conduction_band_eV": 0.41, "hole_mass_mₑ": 1.6, "hole_masses_by_direction_mₑ": {"at 3° from the normal to the ab plane": 0.8, "at 3° from a": 2.1, "along b": 6.6}, "hole_density_of_states_mass_mₑ": 2.9, "effective_density_of_valence_states_at_300_K_per_cm3": 1.3e+20, "valence_top_at": "near k = (0, 0.1, 0)", "distance_to_the_next_valence_band_eV": 0.71}, "ground_state": {"method": "r²SCAN+rVV10", "program": "dft", "energy_above_hull_meV_per_atom": 17, "magnetic_order": "none"}, "notes_on_the_results": {"notes": ["The remaining notes are on the crystal's structure and ground state.", "The crystal's relaxation moved far from the starting structure.", "The crystal's strongest bonds, judged by their lengths, formed layers before its relaxation, and now form a three-dimensional network."]}, "run_times": {"this_property": ["r²SCAN+rVV10 single point with band energies, 6 runs (10 atoms, 36 k-points): from 4 s (bands at 56 k-points) to 12 s (bands at 282 k-points) on 16 vCPUs, summing to 44 s.", "r²SCAN+rVV10 single point with band energies (10 atoms, 36 k-points, bands at 1 k-point): 17 s on 4 vCPUs (Intel Xeon).", "BoltzTraP2, band interpolation and Boltzmann transport (10 atoms, 3 bands, 786 irreducible k-points): 28 s on 4 vCPUs (Intel Xeon).", "Together these used 15 vCPU-minutes."]}}